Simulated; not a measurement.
{"formula": "LaY2Ir9", "space_group": "R-3m", "property": "plasma frequency and Fermi velocity", "method": {"name": "r²SCAN", "program": "The DFT code and BoltzTraP2 26.3.1", "known_error": "In our tests on 28 metals, its plasma frequencies missed the measured ones by 13% in the median and were mostly too high, most of all in the magnets Fe and FeSn, at 1.7 and 2.6 times the measured."}, "notes": ["BoltzTraP2 interpolated the bands from 728 irreducible k-points. The sums over the Fermi surface are at 300 K, without spin–orbit coupling. The plasma frequency is Drude's, unscreened. All electrons are taken to have one mean free path λ, which isn't calculated. Correlations that make electrons heavier are left out."], "structure": {"cell": {"a": 5.326, "c": 26.137}, "sites": [["La", "3a", 0, 0, 0], ["Y", "6c", 0, 0, 0.1396], ["Ir", "3b", 0, 0, 0.5], ["Ir", "6c", 0, 0, 0.3324], ["Ir", "18h", 0.1658, 0.8342, 0.4157]], "relaxed_in": "r²SCAN", "starting_structure": "a calculated one from the Alexandria database"}, "values": {"plasma_frequency_eV": 3.04, "rms_fermi_velocity_1e5_m_per_s": 2.54, "resistivity_times_mean_free_path_1e-16_ohm_m2": 14.5, "lowest_plasma_frequency_eV": 2.95, "highest_plasma_frequency_eV": 3.23, "resistivity_times_mean_free_path_along_best_axis_1e-16_ohm_m2": 13.9, "resistivity_times_mean_free_path_along_worst_axis_1e-16_ohm_m2": 14.8}, "ground_state": {"method": "r²SCAN", "program": "dft", "energy_above_hull_meV_per_atom": 0, "magnetic_order": "none"}, "notes_on_the_results": {"notes": ["The plasma frequency is 2.95 eV in the ab plane and 3.23 along c, with a root mean square of 3.04. On their own k-mesh, these sums have 0.98 states per eV and atom at the Fermi level.", "The resistivity times λ is 14.8 × 10⁻¹⁶ Ω m² in the ab plane and 13.9 along c, with a harmonic mean of 14.5."]}, "run_times": {"this_property": ["r²SCAN single point with band energies (12 atoms, 242 k-points, bands at 48 k-points): 25 s on 4 vCPUs (AMD EPYC).", "r²SCAN single point with band energies, 6 runs (12 atoms, 242 k-points): from 11 s (bands at 132 k-points) to 42 s (bands at 728 k-points) on 16 vCPUs (AMD EPYC), summing to 2.5 min.", "BoltzTraP2, band interpolation and Boltzmann transport, 4 runs (12 atoms, 10 bands): from 3 s (48 irreducible k-points) to 6 s (728 irreducible k-points) on 4 vCPUs (AMD EPYC), summing to 16 s.", "Together these used 43 vCPU-minutes."]}}